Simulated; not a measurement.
{"formula": "Sc2Ir2Ga", "space_group": "Immm", "property": "Bader charges", "method": {"name": "r²SCAN, with Bader's analysis of the density", "program": "our DFT code", "known_error": "In our tests on over 100 crystals, our DFT code's and VASP's mean charges of an element differed by 0.01 e in the median, and by about 0.3 e at most, in perchlorates, where our DFT code's match a calculation with all the electrons."}, "notes": ["A Bader charge is not an oxidation state: in a salt it's usually smaller, and in an alloy it also counts how the atoms share the space.", "Our own script averages the atoms' charges, and gives any maximum of the density on a bond between two like atoms of a non-metal or metalloid to those atoms.", "Electrons between the atoms, as in an electride, count as an atom's unless the density has a maximum there.", "The values leave out spin–orbit coupling."], "structure": {"cell": {"a": 4.065, "b": 5.63, "c": 7.728}, "sites": [["Sc", "4i", 0, 0, 0.3002], ["Ir", "4g", 0, 0.2651, 0], ["Ga", "2b", 0, 0.5, 0.5]], "relaxed_in": "r²SCAN", "starting_structure": "a calculated one from the Alexandria database"}, "values": {"mean_charges_e": {"Sc": 1.64, "Ir": -1.76, "Ga": 0.23}, "mean_basin_volumes_Å3": {"Sc": 10.7, "Ir": 25.8, "Ga": 15.4}}, "ground_state": {"method": "r²SCAN", "program": "our DFT code", "energy_above_hull_meV_per_atom": 52, "magnetic_order": "none"}, "run_times": {"this_property": ["Our DFT code, r²SCAN single point with Bader charges (5 atoms, 1,152 k-points): 23 s on 4 vCPUs (AMD EPYC)."]}}